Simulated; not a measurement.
{"formula": "LaBi3Te6", "space_group": "P2_1/m", "property": "point defect", "of": {"defect": "Mg on La's site"}, "method": {"name": "HSE06 supercell at one k-point, with the atoms held where r²SCAN+rVV10 left them after a search in PBEsol, and corrected for its size", "program": "VASP 6.6.1, with our DFT code for the band gap and the permittivities, and pydefect 0.10.1 for the correction"}, "notes": ["Charges from +1 to −1 were calculated, in a supercell of 60 atoms whose images lie 13.1 Å apart. There, at one mean-value k-point, away from Γ, VASP relaxed ten defect structures with PBEsol, and then, with r²SCAN+rVV10, the best at each charge that the defect held. A relaxation stops, often at its first step in the second functional, once it is predicted to gain under 4 meV more in the first or 8 meV in the second, and that gain is counted. One that runs out of steps may have up to 50 meV left. The size correction (after Kumagai and Oba) uses a static permittivity of 25 to 43 by axis.", "This Mg has no valence electron left to give once the defect's charge is −1, so at +1 the further holes are on the host's atoms. Only the nearest neighbours are listed, so longer bonds may be left out.", "The remaining notes are on the crystal's structure and ground state.", "The ground state's band edges weren't searched for again with spin–orbit coupling, so its gap with that may be too wide. The ground state's two gaps alone don't show whether spin–orbit coupling has inverted the bands.", "Without spin–orbit coupling, the gap in r²SCAN+rVV10 of a compound of Pb, Bi or Po can be far wider than the real one, as it is in PbTe and Bi₂Te₃.", "With spin–orbit coupling a gap in r²SCAN+rVV10 is usually too narrow, unless the bands are inverted, so it needn't be nearer the real one than the gap without."], "values": {"host_band_gap_eV": 1.13, "stable_charges": [1, -1], "transition_levels": [{"charges": "+1/-1", "above_valence_band_eV": 0.26, "below_conduction_band_eV": 0.87}]}, "structure": {"cell": {"a": 13.141, "b": 4.403, "c": 13.132, "beta": 110.34}, "sites": [["La", "2e", 0.1959, 0.25, 0.0437], ["Bi", "2e", 0.3423, 0.25, 0.4501], ["Bi", "2e", 0.6028, 0.25, 0.1483], ["Bi", "2e", 0.9598, 0.25, 0.6953], ["Te", "2e", 0.1217, 0.25, 0.4759], ["Te", "2e", 0.2342, 0.25, 0.8005], ["Te", "2e", 0.5626, 0.25, 0.3862], ["Te", "2e", 0.6011, 0.25, 0.9201], ["Te", "2e", 0.7577, 0.25, 0.7478], ["Te", "2e", 0.9721, 0.25, 0.1081]], "relaxed_in": "r²SCAN+rVV10", "starting_structure": "a calculated one from the Alexandria database"}, "ground_state": {"method": "r²SCAN+rVV10", "program": "our DFT code", "energy_above_hull_meV_per_atom": 27, "magnetic_order": "none"}, "notes_on_the_results": {"notes": ["VASP then ran HSE06 on three of the defect's structures and on the perfect cell, with the atoms held. Those are the states that were stable in r²SCAN or might become so, and the hybrid hasn't tested any other charge. The valence-band top is the perfect cell's highest level, moved by r²SCAN's step from its k-point to the true top, and the gap of 1.1 eV is HSE06's by our DFT code. These values leave out spin–orbit coupling, which narrows the ground state's gap by 0.79 eV.", "As the Fermi level rises through the gap, the defect's charge goes from +1 to −1. (+1/−1) lies 0.26 eV above the valence-band top and 0.87 eV below the conduction-band bottom. It takes more than one electron at once (negative U), and there the charge 0 lies 0.13 eV higher.", "Counting from the valence-band top, the study from r²SCAN+rVV10's energies, in the same gap, has (+1/−1) at 0.18 eV.", "At a charge of −1, it has 5 Te at 2.85 to 3.13 Å, where La had 8 Te at 3.26 to 3.40 Å (of which 3 Te are now 4.01 to 4.21 Å away), and lies 1.0 Å off the site. At a charge of +1, it has 5 Te at 2.82 to 3.12 Å, where La had 8 Te at 3.26 to 3.40 Å (of which 3 Te are now 4.02 to 4.38 Å away), and lies 1.1 Å off the site, and one Te atom has moved 0.8 Å towards the defect's site, and two Te have formed a bond of 2.90 Å."], "on_the_method": {"known_error": "Only two deep acceptors' levels were checked, which were 0.06 and 0.13 eV deeper than measured."}}, "run_times": {"this_property": ["Our DFT code, r²SCAN single point (20 atoms, 18 k-points): 17 s on 4 vCPUs (AMD EPYC).", "Our DFT code, r²SCAN single point (20 atoms, 56 k-points): 16 s on 16 vCPUs (AMD EPYC).", "Our DFT code, r²SCAN single point with band energies, 4 runs (20 atoms): from 13 s (36 k-points, bands at 4 k-points) to 28 s (18 k-points, bands at 45 k-points) on 16 vCPUs (AMD EPYC), summing to 90 s.", "Our DFT code, HSE06 single point with band energies (20 atoms, 18 k-points, bands at 3 k-points): 6.2 min on 32 vCPUs (AMD EPYC).", "Our DFT code, r²SCAN DFPT Γ-point phonons, permittivity and Born charges with their ground state (20 atoms, 36 k-points, 256-point k-mesh for the field's response in a reduced basis): 54 min on 16 vCPUs (AMD EPYC).", "Our DFT code, r²SCAN DFPT permittivity and Born charges with their ground state (20 atoms, 140 k-points, further k-points of its own for the field's response): 6.6 min on 16 vCPUs (AMD EPYC).", "pydefect, finite-size charge corrections, 10 runs: 2 to 3 s each on 4 vCPUs (Intel Xeon), summing to 22 s.", "Its runs, timed or not, include those on the perfect crystal, and the semilocal search for the defect's structures."]}}